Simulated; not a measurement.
{"formula": "HfFe4Ge6", "space_group": "I-42m", "property": "magnetic ground state among collinear orders", "method": {"name": "r²SCAN", "program": "dft", "known_error": "On metals of V to Ni other than oxides and halides in our tests, it told rightly whether a magnet has a net moment or is an antiferromagnet in 82 of 96, made strong magnets' net moments 14% too large on average, and gave moments to 13 of 22 that have no magnetic order. Its competing phases and elements may have used any of our builds. Put on one zero, their energies agreed within 0.13 meV per atom in nine of ten, but about one magnetic run in fifty ended in another state."}, "notes": ["The moments are spins alone, and a site's is that within a sphere whose radius is about 0.4 of its atom's shortest bond.", "The values with spin–orbit coupling rest on a further run, with no atom moved and the spins started along c. All the others leave it out.", "r²SCAN puts the magnetic metals Cr, Fe and Co too low in energy beside many of their compounds, so one that has been made can seem unstable, most of all where that element is among its competing phases.", "Plain r²SCAN's moments in the antiferromagnetic metals that we tested were about right where the measured ones are large, but 1 to 2 μB too high where those are about 2 μB or less. Plain r²SCAN also gives moments, small or large, to many metals that have no magnetic order."], "caution": "Some of these results are doubtful; see the notes after them.", "values": {"magnetic_order": "antiferromagnetic", "kind_of_order_is_decided_in_this_method": true, "net_moment_μB_per_formula_unit": 0.0, "site_moments_μB": {"Fe": [0.95, -0.95]}, "with_spin_orbit": {"sizes_of_spin_moments_μB": {"Fe": 0.94}}, "without_it_on_the_same_k_points": {"sizes_of_spin_moments_μB": {"Fe": 0.95}}}, "structure": {"cell": {"a": 6.094, "c": 8.699}, "sites": [["Hf", "2a", 0, 0, 0], ["Fe", "8i", 0.1737, 0.1737, 0.4211], ["Ge", "4c", 0, 0.5, 0], ["Ge", "8i", 0.1756, 0.1756, 0.7073]], "relaxed_in": "r²SCAN", "starting_structure": "a calculated one from the Alexandria database"}, "ground_state": {"method": "r²SCAN", "program": "dft", "energy_above_hull_meV_per_atom": 155}, "notes_on_the_results": {"notes": ["Spins are opposed in half of the Fe–Fe pairs at 2.52 Å and in all at 2.99 Å. The spins form alternating (100) layers, 0.9 to 2.1 Å apart.", "This is the lowest state found from seven collinear starts. With the two compared states relaxed and with the full k-points, this state lies 10.9 meV per Fe below the state without moments.", "In its magnetic order, a distortion shifts atoms by up to 0.02 Å, which is averaged out in the structure that is given."]}}